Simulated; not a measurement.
{"formula": "CsK2ReO4", "space_group": "I-4", "property": "relaxed structure and formation energy", "method": {"name": "r²SCAN", "program": "dft", "known_error": "On oxides and halides in our tests, it missed measured formation enthalpies by 0.07 eV per atom and volumes by 1% on average. Its competing phases and elements may have used any of our builds. Put on one zero, their energies agreed within 0.13 meV per atom in nine of ten, but about one magnetic run in fifty ended in another state."}, "notes": ["A learned potential took the relaxation's first steps, and DFT finished it. No distortion of lower symmetry was looked for, except any that an order of spins or orbitals brings, so the crystal may be unstable against one.", "The values with spin–orbit coupling rest on a further run, with no atom moved. All the others leave it out.", "The hull is built from a list of measured and predicted phases of these elements, in the same method. Most of those were relaxed by a learned potential and then loosely by DFT, which in a few left the potential's cell as it was.", "In our tests the cohesive energies of 22 transition metals missed by 0.4 eV per atom on average, and a compound carries its elements' errors in proportion.", "A label such as K1 counts that element's sites, in the structure's order.", "The formation energy is relative to bcc Cs, bcc K, hcp Re and O₂ molecules.", "Our list of phases has no other structure of this formula, so none was compared.", "The gap in r²SCAN is typically 20 to 30% too narrow, by our tests."], "structure": {"cell": {"a": 6.317, "c": 8.345}, "sites": [["Cs", "2a", 0, 0, 0], ["K", "2b", 0, 0, 0.5], ["K", "2c", 0, 0.5, 0.25], ["Re", "2d", 0, 0.5, 0.75], ["O", "8g", 0.1766, 0.2821, 0.7004]], "relaxed_in": "r²SCAN", "before_relaxation": {"source": "a calculated one from the Alexandria database", "space_group": "I-4", "cell": {"a": 6.37, "c": 8.628}, "sites": [["Cs", "2a", 0, 0, 0], ["K", "2b", 0, 0, 0.5], ["K", "2c", 0, 0.5, 0.25], ["Re", "2d", 0, 0.5, 0.75], ["O", "8g", 0.1758, 0.2812, 0.6982]]}}, "values": {"formation_energy_eV_per_atom": -1.807, "energy_above_hull_meV_per_atom": 28, "cohesive_energy_eV_per_atom": 4.47, "band_gap_eV": 2.39, "gap_is_direct": false, "least_direct_gap_eV": 2.46, "density_g_per_cm3": 4.6, "volume_Å3_per_atom": 20.82, "magnetic_order": "none", "formation_energy_with_spin_orbit_eV_per_atom": -1.801, "band_gap_with_spin_orbit_eV": 2.36, "least_direct_gap_with_spin_orbit_eV": 2.45, "dimensions_of_bonding": 3, "is_polar": false, "nearest_neighbours_Å": {"Re–O": 1.82, "K–O": 2.69, "Cs–O": 2.98}, "neighbours": {"Cs": "8 O (4 at 2.98 and 4 at 3.27 Å)", "K1": "8 O (4 at 2.69 and 4 at 3.51 Å)", "K2": "4 O at 2.74 Å [KO₄, with angles of 91 and 163°]", "Re": "4 O at 1.82 Å [ReO₄, with angles of 93 and 154°]", "O": "1 Re at 1.82 Å, 3 K (1 at 2.69, 1 at 2.74 and 1 at 3.51 Å) and 2 Cs at 2.98 and 3.27 Å"}, "shortest_distances_of_other_pairs_Å": {"Cs–K": 3.79, "Cs–Re": 3.79, "K–K": 3.79, "K–Re": 3.79}, "lowest_mixture_of_other_formulas": [{"formula": "Cs3ReO4", "space_group": "I-42m", "share_of_atoms": 0.333, "formation_energy_eV_per_atom": -1.813, "structure_is_from": "Alexandria"}, {"formula": "K2ReO3", "space_group": "P6_3/mcm", "share_of_atoms": 0.333, "formation_energy_eV_per_atom": -1.848, "structure_is_by_analogy": true}, {"formula": "K5ReO6", "space_group": "C2/m", "share_of_atoms": 0.333, "formation_energy_eV_per_atom": -1.845, "structure_is_by_analogy": true}], "energy_above_that_mixture_meV_per_atom": 28}, "notes_on_the_results": {"notes": ["No moments survive from a start with parallel spins.", "The band gap is indirect, from the zone-boundary point k = (0.5, 0.5, 0.5) to the zone-boundary point k = (0.5, 0, 0.5). The least direct gap lies at the zone-boundary point k = (0.5, 0, 0.5). Here k is in the reciprocal axes of the conventional cell."]}, "run_times": {"relaxation_and_ground_state": ["The learned potential PET-MAD, first guess at the structure, which DFT may not use (8 atoms): 17 s on 4 vCPUs (Intel Xeon).", "r²SCAN single point, 3 runs (8 atoms): from 3 s (4×4×4 k-mesh) to 12 s (6×6×6 k-mesh) on 4 vCPUs, summing to 25 s.", "r²SCAN relaxation (8 atoms, 4×4×4 k-mesh, 6 steps): 9 s on 4 vCPUs (AMD EPYC).", "r²SCAN single point with band energies, 3 runs (8 atoms, 4×4×4 k-mesh): from 5 s (bands at 15 k-points) to 9 s (bands at 76 k-points) on 4 vCPUs (AMD EPYC), summing to 22 s.", "r²SCAN+SOC single point with band energies (8 atoms, 4×4×4 k-mesh, bands at 11 k-points): 8 s on 4 vCPUs (AMD EPYC).", "Together these used 5.4 vCPU-minutes."]}}